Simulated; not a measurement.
{"formula": "RbCuCdO2", "space_group": "P2/c", "property": "orbital make-up of the electronic states", "method": {"name": "r²SCAN, with Löwdin's projections of the states", "program": "our DFT code", "known_error": "In our tests on 61 crystals, our DFT code and VASP agreed within 0.05 eV on a centre and 1 point on a share nine times in ten, but another choice of orbitals often changes a share by 10 to 60% of itself, and typically moves a centre by 0.1 eV, or by 0.3 for an early metal's d and 0.7 for a metal's p."}, "notes": ["Our DFT code projects the states on free atoms' orbitals, made orthogonal by Löwdin's method, and our own script averages over energy, so counts and shares are approximate.", "A shell's centre is the mean energy of the middle 80% of its filled states, over all its element's atoms, and its marks are the means around their 10% and 90% points. Its count includes its share of the bonds, so a formally empty shell has one too.", "What a shell has below the lowest energy that is counted, as in the 2s bands of N, O and F, is left out, so its count can be short.", "In our tests against measurement (in arXiv:1505.05245 and arXiv:2007.11150), r²SCAN put the d states of Zn and Cd 1.6 to 3.2 eV too high.", "Energies are from the valence-band top, and states are counted down to −12 eV, or −17 for Rb 4p and Cd 4d. A shell may have gaps between its marks, so its centre is a mean and needn't be a level. Weight in a distant band can pull a mark far out, and the centre too.", "The shares of the highest filled and the lowest empty state are means over any states that are degenerate with them. Those within 0.3 eV can differ, since a flatter band nearby can outweigh that state.", "These states are calculated without spin–orbit coupling, which would split Rb 4p.", "The remaining notes are on the crystal's structure and ground state.", "r²SCAN binds monovalent Cu in oxides too weakly against divalent Cu and the metal, by about 0.1 eV for each Cu atom in our test against measurement. So it makes Cu₂O unstable against CuO and Cu, though the real one is stable.", "r²SCAN puts Cu's and Ag's filled d levels too high, so such a compound's gap is typically 0.8 to 1.5 eV too narrow, and can close."], "caution": "Some of these results are doubtful; see the notes after them.", "structure": {"cell": {"a": 6.362, "b": 4.597, "c": 6.445, "beta": 102.82}, "sites": [["Rb", "2e", 0, 0.2799, 0.25], ["Cu", "2b", 0.5, 0.5, 0], ["Cd", "2f", 0.5, 0.9815, 0.25], ["O", "4g", 0.2983, 0.2142, 0.9639]], "relaxed_in": "r²SCAN", "starting_structure": "a calculated one from the Alexandria database"}, "values": {"filled_shells": {"Rb 4p": {"electrons_per_atom": 6.0, "centre_eV": -10.62, "lower_mark_eV": -10.8, "upper_mark_eV": -10.4}, "Cu 3d": {"electrons_per_atom": 9.5, "centre_eV": -1.72, "lower_mark_eV": -3.8, "upper_mark_eV": -0.4}, "Cd 4d": {"electrons_per_atom": 9.9, "centre_eV": -7.72, "lower_mark_eV": -8.0, "upper_mark_eV": -6.7}, "O 2p": {"electrons_per_atom": 5.2, "centre_eV": -2.73, "lower_mark_eV": -4.9, "upper_mark_eV": -0.5}}, "shares_within_0.3_eV_of_the_valence_band_top_percent": {"Cu 3d": 47, "O 2p": 45, "Cd 4d": 2, "the rest": 6}, "shares_within_0.3_eV_of_the_conduction_band_bottom_percent": {"Cu 3d": 24, "O 2p": 19, "the rest": 57}, "shares_of_the_highest_filled_state_percent": {"Cu 3d": 51, "O 2p": 37, "Cd 4d": 2, "the rest": 11}, "shares_of_the_lowest_empty_state_percent": {"Cu 3d": 30, "O 2p": 14, "the rest": 56}}, "ground_state": {"method": "r²SCAN", "program": "our DFT code", "energy_above_hull_meV_per_atom": 48, "magnetic_order": "none"}, "notes_on_the_results": {"notes": ["The highest energy at which Rb 4p holds most of the states is −10.32 eV, and the next band begins 2.15 eV above that.", "The rest of the states lies in shells that aren't named, such as most elements' outer s, or in no orbital, as between the atoms. At the conduction-band bottom it is so large that the named shells are a poor description. Most metals' empty p shells aren't projected on, so their neighbours' counts and shares take in part of that weight."]}, "run_times": {"this_property": ["Our DFT code, r²SCAN single point with density of states (10 atoms, 96 k-points, 972-point k-mesh for the density of states): 38 s on 16 vCPUs (Intel Xeon)."]}}